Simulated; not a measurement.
{"formula": "Hf2NiP2", "space_group": "P6_3/mmc", "property": "electric field gradients and quadrupole couplings", "method": {"name": "r²SCAN", "program": "our DFT code", "known_error": "In our tests on 74 crystals, 83 quadrupole couplings of various elements lay typically 10% from the measured ones, and within 25% four times in five, though small ones can be far off."}, "notes": ["The gradients are for atoms at rest. Vzz is the tensor's principal value of largest size. A coupling is the size of eQVzz/h, for the isotope's tabulated quadrupole moment Q (Stone, IAEA, INDC(NDS)-0833, 2021). A site's number counts its element's sites in the structure's order.", "Spin–orbit coupling is left out, which can move the gradients at and beside Hf. In our tests it moved some heavy elements' by next to nothing, and Bi's in Bi₂Se₃ by over half.", "The gradient at Ni is less sure than the known error says. In our repeats of gradients over 0.3 × 10²¹ V/m² that passed our other checks, our DFT code's and VASP's sizes differed by over a quarter at 17 of 48 sites of Ni and 12 of 44 of Ir, against 4% of all others."], "caution": "Some of these results are doubtful; see the notes after them.", "values": {"sites": {"Hf": {"Vzz_1e21_V_per_m2": -1.88, "asymmetry": 0.0, "Vzz_axis": "along c", "isotope": "177Hf", "quadrupole_coupling_size_MHz": 153, "highest_NQR_line_MHz": 32.8}, "Ni": {"Vzz_1e21_V_per_m2": 0.04}, "P1": {"Vzz_1e21_V_per_m2": 0.96, "asymmetry": 0.0}, "P2": {"Vzz_1e21_V_per_m2": 1.24, "asymmetry": 0.0}}}, "structure": {"cell": {"a": 3.728, "c": 12.908}, "sites": [["Hf", "4f", "1/3", "2/3", 0.61], ["Ni", "2b", 0, 0, 0.25], ["P", "2a", 0, 0, 0], ["P", "2c", "1/3", "2/3", 0.25]], "relaxed_in": "r²SCAN", "starting_structure": "a calculated one from the Alexandria database"}, "ground_state": {"method": "r²SCAN", "program": "our DFT code", "energy_above_hull_meV_per_atom": 0, "magnetic_order": "none"}, "notes_on_the_results": {"notes": ["At Ni, P1 and P2, a coarser mesh of k-points may change the gradient by up to a quarter, or by 0.04 × 10²¹ V/m² where it is small.", "At Ni the asymmetry comes out as 0.00, and 61Ni's coupling and highest NQR line as 0.15 and 0.075 MHz. Only Vzz is given as a value, and it shows only that the gradient is near zero, since in a metal so small a one may be mostly the k-mesh's noise."]}, "run_times": {"this_property": ["Our DFT code, r²SCAN single point with electric field gradients (10 atoms, 3,388 k-points): 13 s on 16 vCPUs (AMD EPYC).", "Our DFT code, r²SCAN single point with electric field gradients (10 atoms, 1,445 k-points): 27 s on 4 vCPUs (AMD EPYC).", "Together these used 5.3 vCPU-minutes."]}}